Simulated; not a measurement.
{"formula": "CaCN2", "space_group": "R-3m", "property": "point defect", "of": {"defect": "Mg on Ca's site"}, "method": {"name": "DD-RSH-CAM supercell at one k-point, with the atoms held where r²SCAN left them after a search in PBEsol, and corrected for its size", "program": "VASP 6.6.1, with our DFT code for the band gap and the permittivities, and pydefect 0.10.1 for the correction", "known_error": "This sort of defect wasn't checked systematically, but donors' levels deeper than 0.1 eV were 0.4 eV from measured ones on average, and anion vacancies' 0.2 eV."}, "notes": ["Charges from +2 to −2 were calculated, in a supercell of 64 atoms whose images lie 9.8 Å apart. There, at one mean-value k-point, away from Γ, VASP relaxed 13 defect structures with PBEsol, and then, with r²SCAN, the best at each charge that the defect held. A relaxation stops, often at its first step in the second functional, once it is predicted to gain under 4 meV more in the first or 8 meV in the second, and that gain is counted. One that runs out of steps may have up to 50 meV left. The size correction (after Kumagai and Oba) uses a static permittivity of 6.1 to 10.3 by axis.", "The remaining notes are on the crystal's structure and ground state.", "The gap in r²SCAN is typically 20 to 30% too narrow, by our tests."], "caution": "Some of these results are doubtful; see the notes after them.", "values": {"host_band_gap_eV": 6.25, "stable_charges": null, "transition_levels": [{"charges": "+1/0", "above_valence_band_eV": null, "below_conduction_band_eV": null}, {"charges": "0/-2", "above_valence_band_eV": null, "below_conduction_band_eV": null}]}, "structure": {"cell": {"a": 3.683, "c": 14.795}, "sites": [["Ca", "3a", 0, 0, 0], ["C", "3b", 0, 0, 0.5], ["N", "6c", 0, 0, 0.417]], "relaxed_in": "r²SCAN", "starting_structure": "a measured one from the Crystallography Open Database"}, "ground_state": {"method": "r²SCAN", "program": "our DFT code", "energy_above_hull_meV_per_atom": 0, "magnetic_order": "none"}, "notes_on_the_results": {"notes": ["VASP then ran DD-RSH-CAM on three of the defect's structures and on the perfect cell, with the atoms held. Those are the states that were stable in r²SCAN or might become so, and the hybrid hasn't tested any other charge. The valence-band top is the perfect cell's highest level, moved by r²SCAN's step from its k-point to the true top, and the gap of 6.2 eV is DD-RSH-CAM's by our DFT code. DD-RSH-CAM's share of exact exchange falls from 100% at short range to 31% at long range, which is the inverse of the crystal's electronic permittivity, and is half way between at 0.4 Å.", "The study in r²SCAN has these doubts. A hole traps itself beside it by 0.31 eV, and in the perfect crystal by 0.17 eV, so the defect hardly binds it, and the energy and levels at a charge of +1 aren't counted. The hybrid ran only on its structures, so a level beside a charge of +1 isn't settled here either.", "As the Fermi level rises through the gap, the defect's charge seems to go from +1 to 0, then −2. (+1/0) isn't settled, and came out 0.55 eV above the valence-band top and 5.70 eV below the conduction-band bottom. (0/−2) isn't settled: at a charge of −1, its hole might trap itself in so polar a crystal, and no distortion that would trap it was calculated. Whatever that state's energy, the charges 0 and −2 cross 6.22 eV above the valence-band top and 0.03 eV below the conduction-band bottom. The charge of 0 may not be stable at all, since the state at a charge of −1 may lie lower.", "Counting from the valence-band top, the study from r²SCAN's energies, in HSE06's gap of 4.8 eV, has (+1/0) at 0.31 eV. That puts (+1/0) 4.51 eV below HSE06's conduction-band bottom. That study's energy at a charge of +1 isn't plain r²SCAN's, whose self-interaction tends to spread a carrier. The trapped hole's energy is taken from its orbital, as calculated in the same structure without that carrier. Not all of that study's levels are settled.", "At a charge of 0, it has 6 N at 2.26 Å, where Ca had 6 N at 2.46 Å. At a charge of +1, with one unpaired electron and 73% of the atoms' spin on two N, it has 6 N at 2.16 to 2.28 Å, where Ca had 6 N at 2.46 Å. At a charge of −2, it has 3 N at 2.23 to 2.28 Å, where Ca had 6 N at 2.46 Å (of which 3 N are now 3.36 to 3.56 Å away), and lies 0.3 Å off the site, and one N atom has moved 1.0 Å away from the defect's site.", "With self-interaction taken out, the study in r²SCAN traps a hole 0.31 eV from the valence-band top, at a charge of +1. Methods can differ by half an eV or more on such a carrier, even on one structure.", "An electron that might trap itself beside it wasn't sought. This Mg has its usual valence at a charge of 0, so at −2 the last electrons may be trapped on the host's atoms beside it. Places off the site weren't searched at a charge of 0, and so small an ion may lie lower at one. Only the nearest neighbours are listed, so longer bonds may be left out."]}, "run_times": {"this_property": ["Our DFT code, r²SCAN DFPT permittivity and Born charges with their ground state (4 atoms, 196 k-points, further k-points of its own for the field's response): 7 s on 4 vCPUs (AMD EPYC).", "Our DFT code, RPA@r²SCAN dielectric matrix at one q-point with its ground state (4 atoms, 16 k-points, 520 empty bands, 150 eV screening cutoff): 4 s on 4 vCPUs (AMD EPYC).", "Our DFT code, DD-RSH-CAM single point (4 atoms, 108 k-points): 9 s on 16 vCPUs (AMD EPYC).", "Our DFT code, DD-RSH-CAM's screened stand-in single point with band energies (4 atoms, 108 k-points, bands at 3 k-points): 10 s on 16 vCPUs (AMD EPYC).", "Our DFT code, r²SCAN single point (4 atoms, 196 k-points): 3 s on 4 vCPUs (AMD EPYC).", "Our DFT code, HSE06 single point with band energies (4 atoms, 108 k-points, bands at 3 k-points): 8 s on 16 vCPUs (AMD EPYC).", "Our DFT code, r²SCAN single point with band energies (4 atoms, 320 k-points, bands at 4 k-points): 5 s on 4 vCPUs (AMD EPYC).", "Our DFT code, r²SCAN DFPT Γ-point phonons, permittivity and Born charges with their ground state (4 atoms, 196 k-points, further k-points of its own for the field's response): 13 s on 4 vCPUs (AMD EPYC).", "pydefect, finite-size charge corrections, 17 runs: 2 to 5 s each on 4 vCPUs, summing to 43 s.", "Its runs, timed or not, include those on the perfect crystal, and the semilocal search for the defect's structures."]}}